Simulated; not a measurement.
{"fragment": "Cl", "formula": "Cl", "covered_by": "O*, 8 in the cell, or 5.9 a nm²", "face": "Mo₃Si(110)", "about": "Part of a network of reactions for the thermal atomic layer deposition of Mo3Si on itself. The slab was cut from the crystal at rev-vdW-DF2's lattice (a = 4.891 Å), and is 6.7 Å thick, with its lowest 44% of atoms held and Si outermost. In rev-vdW-DF2 it had the lowest surface energy of 15 endings of 5 low-index faces that aren't polar, each in its smallest cell, at chemical potentials midway between those of the film's equilibria with its two neighbouring solids. In rev-vdW-DF2's tests of this slab with Cl, CO and an adatom, a finer k-mesh than the energies' moved an energy of adsorption by up to 0.008 eV (0.5%), a wider cell (where the site was the same) by 0.005 eV (0.3%), and more held layers by 0.05 eV (3.1%), where the percentages are of those energies' mean size.", "method": "Plane-wave PAW DFT in our DFT code. rev-vdW-DF2 made the structures and vibrations, from starts that learned potentials proposed, and r²SCAN+rVV10, optB88-vdW and RPBE are single points on those structures. optB88-vdW is close kin to rev-vdW-DF2, so their agreement shows little. RPBE has no dispersion, so it binds large fragments too weakly, to the slab and to each other. A star marks what is adsorbed. Energies are electronic, with no zero-point energy unless they say so. PET-MAD ran with D3 dispersion. The slab is Mo48Si24, with its lowest 32 atoms held, in a cell of 1.35 nm² by 22.5 Å, with a dipole correction. Its k-mesh is 2×2 shifted for structures and 3×3 shifted for energies, which are extrapolated from a Gaussian smearing of 0.2 eV. Each energy had a search for lower electronic states. rev-vdW-DF2's also tested for a magnet, and the other methods have spin only where it found one. In a bond or a structure the slab's atoms are marked (s) and the layer's (l), and z is from the slab's highest atom under the layer alone. Atoms count as bonded within 1.22 times the sum of their covalent radii plus 0.1 Å, and hollows of different stacking aren't told apart. Wavenumbers are with the slab held still, so by the reduced mass the stretch of a bond to one of its atoms is too low, by up to about half where that atom is much the lighter. The layer is held still too, so the stretch of a heavy atom's bond to one of its light atoms can be several times too low. The layer's copies are spectators, and whatever the equation names is added to them. Every structure has that same count, which stay whole on the slab but are arranged anew, and its energy is taken against the layer alone, as its own search arranged it, which needn't be the lowest way. What is added can squeeze the spectators into the rest of a small cell, which can cost more than on a wide face at this coverage. Only a metal atom that is added, bare or in a complex, may bond to spectators, and not if one of its ligands is their like. Any other bond to one counts as another species, and so as another step. Whether such a layer would form, or last at a process's temperature, isn't tested here.", "the_layer_alone_in_rev-vdW-DF2": {"copies_by_their_bonds": {"O to 2 Mo and 1 Si": 8}}, "known_errors": ["Against 9 binding energies of H, O and small molecules on Ru, Rh and Ir, derived from measurements, the mean absolute error was 0.33 eV (29% of the mean size) in rev-vdW-DF2, 0.49 (43%) in r²SCAN+rVV10, 0.33 (29%) in optB88-vdW and 0.29 (25%) in RPBE. In rev-vdW-DF2, all of them were too strong. RPBE's error is mostly that of NH₃ and two alkanes, which it binds too weakly or not at all. In rev-vdW-DF2, 7 differences between them of over 0.2 eV (0.61 on average) were 25% off, and 100% had the right sign. So rev-vdW-DF2 missed our pass mark (0.2 eV and 25%, with differences under 50% off and 85% right in sign). Trends between faces are barely tested. No measured case had a halogen, a precursor or a large ligand, or was on Mo or a compound.", "That check is of clean faces. Among spectators only two values were checked, water's binding among O on Ru and CO's barrier to burning among O on Rh (with 0.44 of a layer, against the measured 0.5), and the mean absolute error was 0.18 eV (20% of the mean size) in rev-vdW-DF2, 0.33 (37%) in r²SCAN+rVV10, 0.18 (21%) in optB88-vdW and 0.27 (30%) in RPBE. These are too few for a pass.", "A lower arrangement may exist. A fragment that is no step's reactant has seldom had such a start.", "Of 161 random states and tops on covered faces, a search twice as long from another seed found one lower by over 0.1 eV for 29 (18%), by 1.12 eV at most, and only a higher one for 25. It found one for 1 of the 2 that had none.", "In 14 random cases with no spin in the narrower cells, VASP's r²SCAN+rVV10 gave the saddles' heights over their two ends within 0.008 eV of this program's on average (1.0% of their mean size), and 0.04 eV at worst."], "search": "The learned potential PET-MAD relaxed 60 starts, and then 32 changes to the lowest. Another learned potential relaxed the lowest again. DFT relaxed 5 of the proposed structures.", "reaction": "Cl(g) → Cl*", "its_energy_eV": {"covered": {"rev-vdW-DF2": -3.39, "r²SCAN+rVV10": -3.42, "optB88-vdW": -3.41, "RPBE": -2.94, "range": "0.48 eV, 15% of their mean size (0.03 eV without RPBE)", "signs": "agree"}, "clean": {"rev-vdW-DF2": -3.34, "r²SCAN+rVV10": -3.35, "optB88-vdW": -3.31, "RPBE": -2.87}}, "rise_from_the_clean_face_eV": {"rev-vdW-DF2": -0.04, "r²SCAN+rVV10": -0.07, "optB88-vdW": -0.1, "RPBE": -0.07, "range": "0.06 eV, of values near zero (0.06 eV without RPBE)", "signs": "agree"}, "in_rev-vdW-DF2": {"bonded": "Cl to 1 Si", "bonded_on_the_clean_face": "Cl to 1 Mo and 1 Si", "bonds_to_the_slab_Å": {"Cl1–Si(s)": [2.1]}, "bader_charge_e": -0.72, "work_function_eV": {"the_layer_alone": 5.3, "with_it": 5.5}, "to_the_nearest_spectators_Å": ["Cl1–O(l) 2.92", "Cl1–O(l) 3.78", "Cl1–O(l) 3.93"], "structure_Å": "Cl1 0.00 0.00 2.15; Si(s) 0.72 0.54 0.25; O(l) 2.24 1.17 0.69; O(l) -2.90 -2.02 0.82; O(l) 0.96 3.56 0.78"}, "run_times": ["a search for a fragment's layers with the learned potential PET-MAD (104 atoms): 3,660 s on 16 vCPUs (AMD EPYC).", "anneals by molecular dynamics, and relaxations with a learned potential, and not DFT (80 atoms): 89 s on one shared H100.", "relaxations with a learned potential, and not DFT, 2 runs (80 to 81 atoms): 2 s each on one shared H100.", "rev-vdW-DF2 relaxation of a slab in our DFT code, 10 runs (80 to 81 atoms): 67 to 609 s each on 16 vCPUs (AMD EPYC, Intel Xeon).", "rev-vdW-DF2 single point on a slab in our DFT code, with a search for lower electronic states, 3 runs (80 to 81 atoms): 67 to 270 s each on 16 vCPUs (AMD EPYC, Intel Xeon).", "a search for a fragment's poses with the learned potential PET-MAD (73 atoms): 57 s on 16 vCPUs (AMD EPYC).", "a search for a fragment's poses among spectators with the learned potential PET-MAD (81 atoms): 741 s on 16 vCPUs (Intel Xeon).", "r²SCAN+rVV10 single point on a slab in our DFT code, with a search for lower electronic states, 2 runs (80 to 81 atoms): 158 to 175 s each on 16 vCPUs (AMD EPYC).", "optB88-vdW single point on a slab in our DFT code, with a search for lower electronic states, 2 runs (80 to 81 atoms): 61 to 77 s each on 16 vCPUs (AMD EPYC, Intel Xeon).", "RPBE single point on a slab in our DFT code, with a search for lower electronic states, 2 runs (80 to 81 atoms): 64 to 139 s each on 16 vCPUs (AMD EPYC, Intel Xeon).", "rev-vdW-DF2 force constants of an adsorbate by finite differences in our DFT code (81 atoms): 273 s on 16 vCPUs (Intel Xeon)."]}